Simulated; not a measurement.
{"formula": "Ag2BeSiS4", "space_group": "I-4", "property": "point defect", "of": {"defect": "S vacancy"}, "method": {"name": "r²SCAN supercell at one k-point, searched from several starting structures in PBEsol, corrected for its size, and set against HSE06's band edges", "program": "VASP 6.6.1, with our DFT code for the band edges and the permittivity, and pydefect 0.10.1 for the correction", "known_error": "Seven anion vacancies' levels were 0.6 eV from measured ones on average; formation energies were 0.5 eV off for Schottky and Frenkel pairs, nearly all in halides, and a like calculation of neutral oxygen vacancies was 0.8 eV off."}, "notes": ["Charges from +2 to −2 were calculated, in a supercell of 48 atoms whose images lie 10.1 Å apart. There, at one mean-value k-point, away from Γ, VASP relaxed 14 defect structures with PBEsol, and then, with r²SCAN, the best at each charge that the defect held. A relaxation stops, often at its first step in the second functional, once it is predicted to gain under 4 meV more in the first or 8 meV in the second, and that gain is counted. One that runs out of steps may have up to 50 meV left. The size correction (after Kumagai and Oba) uses a static permittivity of 8.1 to 8.6 by axis.", "The remaining notes are on the crystal's structure and ground state.", "r²SCAN puts Cu's and Ag's filled d levels too high, so such a compound's gap is typically 0.6 to 1.1 eV too narrow, and can close."], "caution": "Some of these results are doubtful; see the notes after them.", "structure": {"cell": {"a": 5.63, "c": 9.646}, "sites": [["Ag", "2a", 0, 0, 0], ["Ag", "2c", 0, 0.5, 0.25], ["Be", "2b", 0, 0, 0.5], ["Si", "2d", 0, 0.5, 0.75], ["S", "8g", 0.1858, 0.25, 0.6232]], "relaxed_in": "r²SCAN", "starting_structure": "a calculated one from the Alexandria database"}, "values": {"host_band_gap_eV": 3.38, "stable_charges": [2, 0, -1, -2], "further_charges_may_be_stable": true, "transition_levels": [{"charges": "+2/0", "above_valence_band_eV": 0.74, "below_conduction_band_eV": 2.64}, {"charges": "0/-1", "above_valence_band_eV": 2.81, "below_conduction_band_eV": 0.57}, {"charges": "-1/-2", "above_valence_band_eV": 3.07, "below_conduction_band_eV": 0.31}], "formation_energy_with_fermi_level_at_valence_band_top_eV": {"+2": 0.46, "+1": 1.63, "0": 1.95, "-1": 4.76, "-2": 7.83}, "formation_energy_with_fermi_level_in_mid_gap_eV": 1.95, "growth_for_these_energies": {"favours_the_defect": "most", "chemical_potentials_from_elements_at_0_K_eV": {"S": -0.57}, "in_equilibrium_with": ["elemental Ag", "solid BeS from the Materials Project", "solid SiS₂ from the Materials Project"]}, "opposite_growth": {"chemical_potentials_from_elements_at_0_K_eV": {"S": 0.0}, "in_equilibrium_with": ["elemental S"], "adds_to_formation_energy_eV": 0.57}, "unpaired_electrons": {"+2": 0, "0": 0, "-1": 1, "-2": 0}, "capture_of_a_carrier": {"charge_before": 2, "captures": "electron", "zero_phonon_line_eV": 2.21, "relaxation_energy_eV": 0.77, "mean_phonon_energy_meV": 30, "huang_rhys_factor": null, "classical_barrier_to_nonradiative_capture_eV": 0.67, "emission_peak_if_radiative_eV": 1.44, "emission_width_at_300_K_eV": 0.5}}, "ground_state": {"method": "r²SCAN", "program": "our DFT code", "energy_above_hull_meV_per_atom": 0, "magnetic_order": "none"}, "notes_on_the_results": {"notes": ["Aligned by the mean electrostatic potential, HSE06's valence-band top lies 0.54 eV below r²SCAN's, and its conduction-band bottom 0.16 eV above r²SCAN's, whose gap is 2.68 eV with the supercell's settings. Unless it is said below, a deep level stays put while those edges move, so its depth changes by that edge's shift.", "The level (+2/0) takes more than one electron at once (negative U), and there the charge +1 lies 0.43 eV higher.", "At a charge of +2, its nearest Be (at first 2.12 Å away) moves about 0.7 Å outwards, its nearest Si (at first 2.14 Å away) moves about 0.85 Å outwards, and its 2 nearest Ag (at first 2.56 Å away) move about 0.55 Å outwards. At a charge of 0, one Ag atom nearby moves 1.2 Å towards the site, and then has 1 Si at 2.62 Å, 2 S at 2.64 to 2.79 Å and 2 Ag at 2.70 to 3.03 Å, while one other Ag atom moves 0.8 Å towards the site. At a charge of −1, with one unpaired electron and 62% of the atoms' spin on one Be, one Si and two Ag, one Ag atom nearby moves 1.6 Å towards the site, and then has 1 Si at 2.51 Å, 1 Be at 2.59 Å, 2 Ag at 2.64 to 2.99 Å and 1 S at 2.64 Å, while one other Ag atom moves 1.3 Å towards the site. At a charge of −2, one Ag atom nearby moves 1.7 Å towards the site, and then has 1 Si at 2.46 Å, 1 Be at 2.48 Å, 2 Ag at 2.63 to 3.04 Å and 1 S at 2.74 Å, while one other Ag atom moves 1.4 Å towards the site.", "At a charge of +2 the defect can capture an electron from the conduction-band bottom, which frees 2.21 eV. The atoms then move, by 9.0 amu^½ Å in mass-weighted distance, and give 0.77 eV to phonons, so the emission peaks at 1.44 eV. Of that relaxation, 0.04 eV is the correction for the cell's size, mostly for the ions' polarisation beyond it. The motion and its forces are only those within the cell. By the forces that set off that motion, the phonons' mean energy is 30 meV, and so the Huang–Rhys factor is 26. That makes the band 0.36 eV wide at half its height in the cold, and 0.50 eV at 300 K. The two states' parabolas cross 0.67 eV up, which is the classical barrier to capture without light. Any error in HSE06's gap passes into these energies. This capture is at the level (+2/+1), 1.17 eV above the valence-band top and 2.21 eV below the conduction-band bottom. That isn't among the levels above, since the state at a charge of +1 misses being stable by 0.43 eV where it comes nearest. In that state, with one unpaired electron and 64% of the atoms' spin on one Ag, one Si and one S, one S atom nearby moves 1.1 Å, to lie between two empty sites, and then has 1 Si at 2.10 Å, 1 Be at 2.13 Å and 1 Ag at 2.53 Å. Stiff modes rule the phonons' mean energy, and far softer ones the atoms' motion, so that Huang–Rhys factor can't be trusted. In our tests in GaN, this method's emission peaks were 0.15 to 0.9 eV too low.", "These further numbers aren't settled. At a charge of +1 the search for a trapped electron found one that is bound by 2.38 eV, but only 24% of it lies on its leading atom. The distortion that traps the electron costs 0.84 eV, so that its light would peak at 0.16 eV.", "With the Fermi level at the conduction-band bottom, Si on S's site and a distant vacancy of Si together cost 1.1 eV less, so there this vacancy may turn into such a pair.", "Only the nearest neighbours are listed, so longer bonds may be left out. HSE06 often makes so wide a gap too narrow, by a few tenths of an eV or, in the widest, by over 2 eV, so levels may lie further from one edge or both than is given, and one just inside the true gap may be missed. The edges' error also passes into the formation energies of charged states, and of those with a shallow or localised carrier."]}, "run_times": {"this_property": ["Our DFT code, r²SCAN single point (8 atoms, 4×4×4 k-mesh): 11 s on 4 vCPUs (AMD EPYC 7R43).", "Our DFT code, HSE06 single point with band energies (8 atoms, 4×4×4 k-mesh, bands at 1 k-point): 13 s on 16 vCPUs (AMD EPYC).", "Our DFT code, r²SCAN single point with band energies (8 atoms, 5×5×5 k-mesh, bands at 4 k-points): 7 s on 4 vCPUs (Intel Xeon 6975P-C).", "Our DFT code, r²SCAN DFPT Γ-point phonons, permittivity and Born charges with their ground state (8 atoms, 5×5×5 k-mesh, further k-points of its own for the field's response): 87 s on 4 vCPUs (Intel Xeon Platinum 8488C).", "pydefect, finite-size charge corrections, 23 runs: 2 to 5 s each on 4 vCPUs, summing to 58 s.", "Its runs, timed or not, include those on the perfect crystal, and any on an element, but not those behind its hull of competing phases."]}}